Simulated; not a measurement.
{"formula": "Ba3PbCl4F4", "space_group": "P4mm", "property": "spin–orbit splittings at the band edges", "method": {"name": "r²SCAN with spin–orbit coupling", "program": "dft", "known_error": "In our tests on 11 semiconductors with no atom heavier than tellurium, r²SCAN's split-off energies were typically 5% under the measured ones (in Carrier and Wei, arXiv:cond-mat/0403409), while its gaps are usually too narrow, and its spin splittings have had only one test against measurement (Sakano et al., arXiv:1205.3005)."}, "notes": ["The bands, and so the gap, were made self-consistent with spin–orbit coupling, with no atom moved.", "Coordinates of k are in the reciprocal axes of the conventional cell.", "The remaining notes are on the crystal's structure and ground state.", "Without spin–orbit coupling, the gap in r²SCAN of a halide of Tl or Pb is typically about 10% too narrow.", "With spin–orbit coupling a gap in r²SCAN is usually too narrow, so it needn't be nearer the real one than the gap without."], "values": {"r²SCAN_gap_without_the_coupling_eV": 4.9, "r²SCAN_gap_with_the_coupling_eV": 4.26, "valence_top_at": "near k = (0.48, 0, 0.5)", "conduction_bottom_at": "near k = (0.5, 0.06, 0.5)", "valence_spin_splitting_meV": 6, "valence_spin_splitting_coefficient_α_eV_Å": 0.1, "conduction_spin_splitting_meV": 160, "conduction_spin_splitting_coefficient_α_eV_Å": 0.88}, "structure": {"cell": {"a": 4.34, "c": 14.426}, "sites": [["Ba", "1a", 0, 0, 0], ["Ba", "1a", 0, 0, 0.4894], ["Ba", "1b", 0.5, 0.5, 0.6989], ["Pb", "1b", 0.5, 0.5, 0.1991], ["Cl", "1a", 0, 0, 0.2676], ["Cl", "1a", 0, 0, 0.7752], ["Cl", "1b", 0.5, 0.5, 0.4143], ["Cl", "1b", 0.5, 0.5, 0.9255], ["F", "2c", 0.5, 0, 0.1039], ["F", "2c", 0.5, 0, 0.5947]], "relaxed_in": "r²SCAN", "starting_structure": "a calculated one, made by putting other elements into a structure from the Materials Project or the Crystallography Open Database and relaxing it with the learned potential PET-OMat"}, "ground_state": {"method": "r²SCAN", "program": "dft", "energy_above_hull_meV_per_atom": 9, "magnetic_order": "none"}, "notes_on_the_results": {"notes": ["Without the coupling, neither edge is a threefold level that lies clear of the other bands, so no split-off energy is given.", "Spins at the valence edge: the band's two branches lie 6.1 meV apart. The edge lies 0.030 Å⁻¹ from R, where time reversal makes them meet, and under 1 meV higher than the band there. Near R they part by 2αk, with a linear coefficient α of 0.10 eV Å along [1 0 0] and next to nothing across it. The spins keep mostly to one axis, along [0 1 0]. Their component along it makes up 100% of their squared length, with each direction of k weighted by its splitting squared. The points that are equivalent to it, or nearly, have other axes, and over them all the share is 50%. Rashba's pattern makes up 52% of the spins' squared length, with the same weights.", "Spins at the conduction edge: the band's two branches lie 161 meV apart. The edge lies 0.090 Å⁻¹ from R, where time reversal makes them meet, and 43 meV lower than the band there. Near R they part by 2αk, with a linear coefficient α of 0.88 eV Å along [0 1 0], 0.19 along [1 0 0], and next to nothing at right angles to both. The spins turn the opposite way to k as k goes round the point, in Dresselhaus's pattern. Their component along any one axis makes up at most 79% of their squared length, with each direction of k weighted by its splitting squared. The points that are equivalent to it, or nearly, have other axes, and over them all the share is 50%. Rashba's pattern makes up 10% of the spins' squared length, with the same weights."]}, "run_times": {"this_property": ["r²SCAN+SOC single point with band energies (12 atoms, 32 k-points, with a search for the band edges over many further k-points): 24 s on 16 vCPUs (AMD EPYC)."]}}